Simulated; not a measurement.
{"formula": "MgRu2B2", "space_group": "P4/mbm", "property": "relaxed structure and formation energy", "method": {"name": "r²SCAN", "program": "dft", "known_error": "On alloys and other crystals with few anions or none in our tests, it missed measured formation enthalpies by 0.05 eV per atom and volumes by 1.5% on average. Its competing phases and elements may have used any of our builds. Put on one zero, their energies agreed within 0.13 meV per atom in nine of ten, but about one magnetic run in fifty ended in another state."}, "notes": ["A learned potential took the relaxation's first steps, and DFT finished it. No distortion of lower symmetry was looked for, except any that an order of spins or orbitals brings, so the crystal may be unstable against one.", "The hull is built from a list of measured and predicted phases of these elements, in the same method. Most of those were relaxed by a learned potential and then loosely by DFT, which in a few left the potential's cell as it was.", "In our tests the cohesive energies of 22 transition metals missed by 0.4 eV per atom on average, and a compound carries its elements' errors in proportion.", "The states at the Fermi level are averaged over about 0.1 eV.", "The formation energy is relative to hcp Mg, hcp Ru and α-rhombohedral B.", "Our list of phases has no other structure of this formula, so none was compared."], "structure": {"cell": {"a": 6.073, "c": 2.869}, "sites": [["Mg", "2a", 0, 0, 0], ["Ru", "4h", 0.1607, 0.6607, 0.5], ["B", "4g", 0.382, 0.882, 0]], "relaxed_in": "r²SCAN", "before_relaxation": {"source": "a calculated one from the Alexandria database", "space_group": "P4/mbm", "cell": {"a": 6.125, "c": 2.879}, "sites": [["Mg", "2a", 0, 0, 0], ["Ru", "4h", 0.1602, 0.6602, 0.5], ["B", "4g", 0.3805, 0.8805, 0]]}}, "values": {"formation_energy_eV_per_atom": -0.27, "energy_above_hull_meV_per_atom": 94, "cohesive_energy_eV_per_atom": 5.61, "band_gap_eV": 0.0, "states_at_fermi_level_per_eV_per_atom": 0.39, "unenhanced_sommerfeld_coefficient_mJ_per_K2_per_mol_of_atoms": 0.92, "density_g_per_cm3": 7.79, "volume_Å3_per_atom": 10.58, "magnetic_order": "none", "dimensions_of_bonding": 3, "is_polar": false, "nearest_neighbours_Å": {"B–B": 2.03, "Ru–B": 2.23, "Mg–B": 2.43}, "neighbours": {"Mg": "4 B at 2.43 Å, 8 Ru at 2.69 Å and 2 Mg at 2.87 Å", "Ru": "6 B (4 at 2.23 and 2 at 2.38 Å), 4 Mg at 2.69 Å and 3 Ru (1 at 2.76 and 2 at 2.87 Å)", "B": "1 B at 2.03 Å, 6 Ru (4 at 2.23 and 2 at 2.38 Å) and 2 Mg at 2.43 Å"}, "lowest_mixture_of_other_formulas": [{"formula": "Mg2Ru5B4", "space_group": "Pbam", "share_of_atoms": 0.846, "formation_energy_eV_per_atom": -0.385, "structure_is_from": "the Materials Project"}, {"formula": "Mg2RuB6", "space_group": "Pbam", "share_of_atoms": 0.139, "formation_energy_eV_per_atom": -0.272, "structure_is_from": "OQMD"}, {"formula": "Mg", "share_of_atoms": 0.015}], "energy_above_that_mixture_meV_per_atom": 94}, "notes_on_the_results": {"notes": ["No lower state came from starting with parallel or opposed spins."]}, "run_times": {"relaxation_and_ground_state": ["The learned potential PET-MAD, first guess at the structure, which DFT may not use (10 atoms): 9 s on 4 vCPUs (AMD EPYC).", "r²SCAN single point, 10 runs: from 7 s (10 atoms, 300 k-points, light settings) to 28 s (10 atoms, 300 k-points, spin-polarised, light settings) on 4 vCPUs (Intel Xeon), summing to 2.5 min.", "r²SCAN single point (20 atoms, 150 k-points, spin-polarised, light settings): 8 s on 16 vCPUs (Intel Xeon).", "r²SCAN relaxation (10 atoms, 350 k-points, 6 steps): 19 s on 4 vCPUs (Intel Xeon).", "r²SCAN single point with band energies (10 atoms, 400 k-points, bands at 213 k-points): 5 s on 16 vCPUs (AMD EPYC).", "Together these used 15 vCPU-minutes."]}}